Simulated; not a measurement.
{"formula": "Y3Au5Al6", "space_group": "Pmmn", "property": "orbital make-up of the electronic states", "method": {"name": "r²SCAN, with Löwdin's projections of the states", "program": "our DFT code", "known_error": "In our tests on 61 crystals, our DFT code and VASP agreed within 0.05 eV on a centre and 1 point on a share nine times in ten, but another choice of orbitals often changes a share by 10 to 60% of itself, and typically moves a centre by 0.1 eV, or by 0.3 for an early metal's d and 0.7 for a metal's p."}, "notes": ["Our DFT code projects the states on free atoms' orbitals, made orthogonal by Löwdin's method, and our own script averages over energy, so counts and shares are approximate.", "A shell's centre is the mean energy of the middle 80% of its filled states, over all its element's atoms, and its marks are the means around their 10% and 90% points. Its count includes its share of the bonds, so a formally empty shell has one too.", "Energies are from the Fermi level, and states are counted down to −12 eV, or −17 for Y 4d and Al 3p. A shell may have gaps between its marks, so its centre is a mean and needn't be a level. Weight in a distant band can pull a mark far out, and the centre too.", "Densities of states are of both spins, and are converged to about 5%, except beside narrow peaks and in dips. Those at the Fermi level are averaged over about 0.1 eV, so beside a steep edge they take in its tail.", "The rest of the states lies in shells that aren't named, such as most elements' outer s, or in no orbital, as between the atoms. Most metals' empty p shells aren't projected on, so their neighbours' counts and shares take in part of that weight.", "The d shell of Y is wide enough to take in part of the neighbours' states, so its weight in the filled states and at the Fermi level can be too high.", "These states are calculated without spin–orbit coupling, which would split Au 5d."], "structure": {"origin_choice": 2, "cell": {"a": 4.304, "b": 12.867, "c": 9.611}, "sites": [["Y", "2a", 0.25, 0.25, 0.2499], ["Y", "4e", 0.25, 0.5545, 0.2445], ["Au", "2a", 0.25, 0.25, 0.7977], ["Au", "4e", 0.25, 0.1295, 0.5312], ["Au", "4e", 0.25, 0.5935, 0.8647], ["Al", "2b", 0.25, 0.75, 0.0356], ["Al", "2b", 0.25, 0.75, 0.4288], ["Al", "4e", 0.25, 0.0956, 0.9833], ["Al", "4e", 0.25, 0.5714, 0.5928]], "relaxed_in": "r²SCAN", "starting_structure": "a calculated one from the Alexandria database"}, "values": {"filled_shells": {"Y 4d": {"electrons_per_atom": 2.2, "centre_eV": -2.7, "lower_mark_eV": -6.9, "upper_mark_eV": -0.4}, "Au 5d": {"electrons_per_atom": 9.5, "centre_eV": -5.74, "lower_mark_eV": -6.8, "upper_mark_eV": -4.4}, "Al 3p": {"electrons_per_atom": 2.4, "centre_eV": -3.56, "lower_mark_eV": -7.6, "upper_mark_eV": -0.7}}, "states_at_the_fermi_level_per_eV_per_atom": 0.38, "mean_states_per_eV_per_atom_in_ranges_from_the_fermi_level": {"−1.5 to 0 eV": 0.42, "−0.3 to 0 eV": 0.31, "0 to 0.3 eV": 0.36, "0 to 1.5 eV": 0.39}, "shares_at_the_fermi_level_percent": {"Y 4d": 42, "Al 3p": 34, "Au 5d": 10, "the rest": 14}, "states_at_the_fermi_level_per_eV_per_atom_of_its_element": {"Y 4d": 0.74, "Au 5d": 0.1, "Al 3p": 0.3}}, "ground_state": {"method": "r²SCAN", "program": "our DFT code", "energy_above_hull_meV_per_atom": 7, "magnetic_order": "none"}, "notes_on_the_results": {"notes": ["Within 1.5 eV of the Fermi level the density of states, per eV and atom and averaged over about 0.1 eV, is highest (0.55) at +0.75 eV. Within 1.5 eV of the Fermi level it is lowest (0.29) at −0.15 eV."]}, "run_times": {"this_property": ["Our DFT code, r²SCAN single point with density of states (28 atoms, 96 k-points, 525-point k-mesh for the density of states): 1.8 min on 16 vCPUs (Intel Xeon)."]}}